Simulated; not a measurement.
{"material": "amorphous Si₀.₆Nb₀.₄O₂.₂ on GaN", "family": "amorphous insulators on GaN and silicon carbide", "design": {"channel": "GaN", "host": "Si", "guest": "Nb", "share": 0.4, "nitrogen": 0}, "what": "one periodic stack of amorphous Si₀.₆Nb₀.₄O₂.₂ and GaN(0001), with two interfaces", "formula": "Ga120Nb14H18N120O86Si21", "method": "Quenched from the melt with the learned potential PET-MAD, and partly relaxed in r²SCAN with the channel's inner planes held. The barriers use this stack's line-up, HSE06 edges for the channel, and dielectric-dependent PBE0 edges for the vibrating glass. The channel is two mirrored halves, whose backs are capped with hydrogen and face each other across a gap.", "check_against_measurements": {"summary": "Barriers for holes were compared with 18 photoemission values from three groups, mostly of simple oxides on GaN. A change of insulator within one group's values was 0.63 eV off, against 1.03 eV for predicting no change, but among the metal oxides alone it was hardly better than predicting no change. Barriers for electrons failed the same check (1.6 eV off, no better than no change), and oxynitrides, the interface's own dipole and the other properties are unchecked.", "properties": {"barrier for holes": {"bar": "missed, with an error in a change of 0.63 eV, where 0.5 was allowed and predicting no change gives 1.03", "least_change_taken_as_resolved": "0.65 eV"}}, "failed": {"barrier for electrons": "an error in a change of 1.63 eV, against a bar of 0.50 and 1.60 for predicting no change"}}, "known_limit": "Against 12 measured cases on GaN and SiC, ten of this method's conduction edges were within about 0.8 eV, as often high as low. MgO's was about 3 eV too low, and that of an oxide of Al and Ti 1.5 eV too high. So a change in the barrier for electrons between insulators was no better than predicting none.", "caveats": ["By our own rule, a cell is partly crystallised if its cations' strongest Bragg peak is over half a perfect crystal's. Glassy ones have 0.15 to 0.4 of it, and some lie between.", "The hybrid's gaps of these glasses can miss those of real films by about 2 eV either way. Silica's is 9.9 eV against a measured 8.9 (Afanas'ev and Stesmans, 2000), and MgO's barriers on GaN are 2.3 eV for holes and 0.1 for electrons, against a measured 1.2 and 2.8 (Supardan and colleagues, 2019)."], "against_photoemission": "This very pair wasn't compared. In the check's SiO₂ on GaN, the barrier for holes is within 0.1 eV of the median of 2 series of measurements (whose values span 1.2 eV). This design may miss by another amount.", "quench_ps": 13.8, "partly_crystallised": false, "strongest_bragg_peak_of_the_cations": 0.199, "barriers_ev": {"electrons": 1.545, "holes": 1.967}, "r2scan_gap_at_one_k_point_ev": 2.063, "largest_force_left_ev_angstrom": 0.104, "structure_from_learned_potential": {"lattice_angstrom": [[9.567, 5.524, 0.0], [-9.567, 5.524, 0.0], [0.0, 0.0, 47.936]], "sites_fractional": [["Ga", 0.9956, 0.5, 0.5849], ["Ga", 0.1682, 0.8333, 0.5851], ["Ga", 0.9927, 0.0029, 0.5882], ["Ga", 0.1551, 0.3264, 0.5839], ["Ga", 0.3279, 0.6639, 0.5846], ["Ga", 0.3239, 0.1656, 0.5863], ["Ga", 0.5005, 0.502, 0.58], ["Ga", 0.657, 0.8284, 0.5854], ["Ga", 0.4991, 0.0086, 0.5848], ["Ga", 0.6734, 0.3375, 0.5847], ["Ga", 0.8321, 0.6671, 0.5842], ["Ga", 0.8285, 0.1662, 0.5811], ["N", 0.1629, 0.6651, 0.5711], ["N", 0.3296, 0.0032, 0.5721], ["N", 0.1576, 0.1631, 0.5714], ["N", 0.3306, 0.4966, 0.572], ["N", 0.4922, 0.8355, 0.5726], ["N", 0.4988, 0.3322, 0.5736], ["N", 0.6655, 0.6676, 0.5706], ["N", 0.8243, 0.9932, 0.5716], ["N", 0.6637, 0.1698, 0.5697], ["N", 0.8338, 0.5028, 0.5701], ["N", 0.001, 0.8386, 0.574], ["N", 0.9958, 0.3362, 0.5703], ["Ga", 0.1656, 0.6663, 0.5309], ["Ga", 0.3328, 0.0003, 0.5314], ["Ga", 0.1649, 0.1653, 0.5312], ["Ga", 0.332, 0.4995, 0.5306], ["Ga", 0.4991, 0.8342, 0.5315], ["Ga", 0.4999, 0.3316, 0.5312], ["Ga", 0.6679, 0.6679, 0.5301], ["Ga", 0.8328, 0.9984, 0.5311], ["Ga", 0.666, 0.1671, 0.5301], ["Ga", 0.8338, 0.5001, 0.5305], ["Ga", 0.0008, 0.8351, 0.5321], ["Ga", 0.9997, 0.3346, 0.5303], ["N", 0.0, 0.5, 0.5178], ["N", 0.1667, 0.8333, 0.5178], ["N", 0.0, 0.0, 0.5178], ["N", 0.1667, 0.3333, 0.5178], ["N", 0.3333, 0.6667, 0.5178], ["N", 0.3333, 0.1667, 0.5178], ["N", 0.5, 0.5, 0.5178], ["N", 0.6667, 0.8333, 0.5178], ["N", 0.5, 0.0, 0.5178], ["N", 0.6667, 0.3333, 0.5178], ["N", 0.8333, 0.6667, 0.5178], ["N", 0.8333, 0.1667, 0.5178], ["Ga", 0.0, 0.5, 0.477], ["Ga", 0.1667, 0.8333, 0.477], ["Ga", 0.0, 0.0, 0.477], ["Ga", 0.1667, 0.3333, 0.477], ["Ga", 0.3333, 0.6667, 0.477], ["Ga", 0.3333, 0.1667, 0.477], ["Ga", 0.5, 0.5, 0.477], ["Ga", 0.6667, 0.8333, 0.477], ["Ga", 0.5, 0.0, 0.477], ["Ga", 0.6667, 0.3333, 0.477], ["Ga", 0.8333, 0.6667, 0.477], ["Ga", 0.8333, 0.1667, 0.477], ["N", 0.1667, 0.6667, 0.4636], ["N", 0.3333, 1.0, 0.4636], ["N", 0.1667, 0.1667, 0.4636], ["N", 0.3333, 0.5, 0.4636], ["N", 0.5, 0.8333, 0.4636], ["N", 0.5, 0.3333, 0.4636], ["N", 0.6667, 0.6667, 0.4636], ["N", 0.8333, 1.0, 0.4636], ["N", 0.6667, 0.1667, 0.4636], ["N", 0.8333, 0.5, 0.4636], ["N", 0.0, 0.8333, 0.4636], ["N", 1.0, 0.3333, 0.4636], ["Ga", 0.1667, 0.6667, 0.4228], ["Ga", 0.3333, 1.0, 0.4228], ["Ga", 0.1667, 0.1667, 0.4228], ["Ga", 0.3333, 0.5, 0.4228], ["Ga", 0.5, 0.8333, 0.4228], ["Ga", 0.5, 0.3333, 0.4228], ["Ga", 0.6667, 0.6667, 0.4228], ["Ga", 0.8333, 1.0, 0.4228], ["Ga", 0.6667, 0.1667, 0.4228], ["Ga", 0.8333, 0.5, 0.4228], ["Ga", 0.0, 0.8333, 0.4228], ["Ga", 1.0, 0.3333, 0.4228], ["N", 0.0, 0.5, 0.4094], ["N", 0.1667, 0.8333, 0.4094], ["N", 0.0, 0.0, 0.4094], ["N", 0.1667, 0.3333, 0.4094], ["N", 0.3333, 0.6667, 0.4094], ["N", 0.3333, 0.1667, 0.4094], ["N", 0.5, 0.5, 0.4094], ["N", 0.6667, 0.8333, 0.4094], ["N", 0.5, 0.0, 0.4094], ["N", 0.6667, 0.3333, 0.4094], ["N", 0.8333, 0.6667, 0.4094], ["N", 0.8333, 0.1667, 0.4094], ["Ga", 0.0, 0.5, 0.3686], ["Ga", 0.1667, 0.8333, 0.3686], ["Ga", 0.0, 0.0, 0.3686], ["Ga", 0.1667, 0.3333, 0.3686], ["Ga", 0.3333, 0.6667, 0.3686], ["Ga", 0.3333, 0.1667, 0.3686], ["Ga", 0.5, 0.5, 0.3686], ["Ga", 0.6667, 0.8333, 0.3686], ["Ga", 0.5, 0.0, 0.3686], ["Ga", 0.6667, 0.3333, 0.3686], ["Ga", 0.8333, 0.6667, 0.3686], ["Ga", 0.8333, 0.1667, 0.3686], ["N", 0.1667, 0.6667, 0.3552], ["N", 0.3333, 1.0, 0.3552], ["N", 0.1667, 0.1667, 0.3552], ["N", 0.3333, 0.5, 0.3552], ["N", 0.5, 0.8333, 0.3552], ["N", 0.5, 0.3333, 0.3552], ["N", 0.6667, 0.6667, 0.3552], ["N", 0.8333, 1.0, 0.3552], ["N", 0.6667, 0.1667, 0.3552], ["N", 0.8333, 0.5, 0.3552], ["N", 0.0, 0.8333, 0.3552], ["N", 1.0, 0.3333, 0.3552], ["H", 0.3333, 1.0, 0.334], ["H", 0.1667, 0.1667, 0.334], ["H", 0.3333, 0.5, 0.334], ["H", 0.5, 0.8333, 0.334], ["H", 0.6667, 0.6667, 0.334], ["H", 0.6667, 0.1667, 0.334], ["H", 0.8333, 0.5, 0.334], ["H", 0.0, 0.8333, 0.334], ["H", 1.0, 0.3333, 0.334], ["Ga", 0.0168, 0.5047, 0.9979], ["Ga", 0.1709, 0.8435, 0.0001], ["Ga", 0.0051, 0.0073, 0.0011], ["Ga", 0.17, 0.3353, 0.0011], ["Ga", 0.3392, 0.6748, 0.0021], ["Ga", 0.3383, 0.1721, 0.0009], ["Ga", 0.5032, 0.505, 0.0004], ["Ga", 0.6709, 0.8355, 0.0002], ["Ga", 0.5041, 0.0065, 0.0015], ["Ga", 0.6677, 0.3381, 0.9976], ["Ga", 0.8382, 0.672, 0.9995], ["Ga", 0.8392, 0.1711, 0.9983], ["N", 0.1719, 0.6765, 0.013], ["N", 0.3373, 0.0044, 0.0141], ["N", 0.1712, 0.1686, 0.0146], ["N", 0.3349, 0.5051, 0.0134], ["N", 0.5056, 0.8381, 0.0145], ["N", 0.5051, 0.3405, 0.0139], ["N", 0.6722, 0.6702, 0.0134], ["N", 0.8361, 0.0032, 0.0131], ["N", 0.6738, 0.1744, 0.0122], ["N", 0.843, 0.504, 0.0099], ["N", 0.0022, 0.8386, 0.0137], ["N", 0.0031, 0.3366, 0.0137], ["Ga", 0.1666, 0.6678, 0.054], ["Ga", 0.3336, 0.0004, 0.0544], ["Ga", 0.1674, 0.1666, 0.0546], ["Ga", 0.3335, 0.5002, 0.0542], ["Ga", 0.501, 0.8341, 0.0547], ["Ga", 0.501, 0.3343, 0.0541], ["Ga", 0.6676, 0.6673, 0.054], ["Ga", 0.8336, 0.0007, 0.0539], ["Ga", 0.6686, 0.1686, 0.0534], ["Ga", 0.8348, 0.5001, 0.0526], ["Ga", 0.0002, 0.8341, 0.0542], ["Ga", 0.9999, 0.3336, 0.0539], ["N", 0.0, 0.5, 0.0675], ["N", 0.1667, 0.8333, 0.0675], ["N", 0.0, 0.0, 0.0675], ["N", 0.1667, 0.3333, 0.0675], ["N", 0.3333, 0.6667, 0.0675], ["N", 0.3333, 0.1667, 0.0675], ["N", 0.5, 0.5, 0.0675], ["N", 0.6667, 0.8333, 0.0675], ["N", 0.5, 0.0, 0.0675], ["N", 0.6667, 0.3333, 0.0675], ["N", 0.8333, 0.6667, 0.0675], ["N", 0.8333, 0.1667, 0.0675], ["Ga", 0.0, 0.5, 0.1084], ["Ga", 0.1667, 0.8333, 0.1084], ["Ga", 0.0, 0.0, 0.1084], ["Ga", 0.1667, 0.3333, 0.1084], ["Ga", 0.3333, 0.6667, 0.1084], ["Ga", 0.3333, 0.1667, 0.1084], ["Ga", 0.5, 0.5, 0.1084], ["Ga", 0.6667, 0.8333, 0.1084], ["Ga", 0.5, 0.0, 0.1084], ["Ga", 0.6667, 0.3333, 0.1084], ["Ga", 0.8333, 0.6667, 0.1084], ["Ga", 0.8333, 0.1667, 0.1084], ["N", 0.1667, 0.6667, 0.1217], ["N", 0.3333, 1.0, 0.1217], ["N", 0.1667, 0.1667, 0.1217], ["N", 0.3333, 0.5, 0.1217], ["N", 0.5, 0.8333, 0.1217], ["N", 0.5, 0.3333, 0.1217], ["N", 0.6667, 0.6667, 0.1217], ["N", 0.8333, 1.0, 0.1217], ["N", 0.6667, 0.1667, 0.1217], ["N", 0.8333, 0.5, 0.1217], ["N", 0.0, 0.8333, 0.1217], ["N", 1.0, 0.3333, 0.1217], ["Ga", 0.1667, 0.6667, 0.1625], ["Ga", 0.3333, 1.0, 0.1625], ["Ga", 0.1667, 0.1667, 0.1625], ["Ga", 0.3333, 0.5, 0.1625], ["Ga", 0.5, 0.8333, 0.1625], ["Ga", 0.5, 0.3333, 0.1625], ["Ga", 0.6667, 0.6667, 0.1625], ["Ga", 0.8333, 1.0, 0.1625], ["Ga", 0.6667, 0.1667, 0.1625], ["Ga", 0.8333, 0.5, 0.1625], ["Ga", 0.0, 0.8333, 0.1625], ["Ga", 1.0, 0.3333, 0.1625], ["N", 0.0, 0.5, 0.1759], ["N", 0.1667, 0.8333, 0.1759], ["N", 0.0, 0.0, 0.1759], ["N", 0.1667, 0.3333, 0.1759], ["N", 0.3333, 0.6667, 0.1759], ["N", 0.3333, 0.1667, 0.1759], ["N", 0.5, 0.5, 0.1759], ["N", 0.6667, 0.8333, 0.1759], ["N", 0.5, 0.0, 0.1759], ["N", 0.6667, 0.3333, 0.1759], ["N", 0.8333, 0.6667, 0.1759], ["N", 0.8333, 0.1667, 0.1759], ["Ga", 0.0, 0.5, 0.2167], ["Ga", 0.1667, 0.8333, 0.2167], ["Ga", 0.0, 0.0, 0.2167], ["Ga", 0.1667, 0.3333, 0.2167], ["Ga", 0.3333, 0.6667, 0.2167], ["Ga", 0.3333, 0.1667, 0.2167], ["Ga", 0.5, 0.5, 0.2167], ["Ga", 0.6667, 0.8333, 0.2167], ["Ga", 0.5, 0.0, 0.2167], ["Ga", 0.6667, 0.3333, 0.2167], ["Ga", 0.8333, 0.6667, 0.2167], ["Ga", 0.8333, 0.1667, 0.2167], ["N", 0.1667, 0.6667, 0.2301], ["N", 0.3333, 1.0, 0.2301], ["N", 0.1667, 0.1667, 0.2301], ["N", 0.3333, 0.5, 0.2301], ["N", 0.5, 0.8333, 0.2301], ["N", 0.5, 0.3333, 0.2301], ["N", 0.6667, 0.6667, 0.2301], ["N", 0.8333, 1.0, 0.2301], ["N", 0.6667, 0.1667, 0.2301], ["N", 0.8333, 0.5, 0.2301], ["N", 0.0, 0.8333, 0.2301], ["N", 1.0, 0.3333, 0.2301], ["H", 0.3333, 1.0, 0.2514], ["H", 0.1667, 0.1667, 0.2514], ["H", 0.3333, 0.5, 0.2514], ["H", 0.5, 0.8333, 0.2514], ["H", 0.6667, 0.6667, 0.2514], ["H", 0.6667, 0.1667, 0.2514], ["H", 0.8333, 0.5, 0.2514], ["H", 0.0, 0.8333, 0.2514], ["H", 1.0, 0.3333, 0.2514], ["O", 0.198, 0.6557, 0.9168], ["Nb", 0.9996, 0.8564, 0.941], ["O", 0.0961, 0.0813, 0.8213], ["O", 0.0803, 0.1078, 0.7224], ["O", 0.9959, 0.2218, 0.6752], ["O", 0.8166, 0.0097, 0.8207], ["O", 0.6706, 0.0929, 0.8526], ["O", 0.5061, 0.5383, 0.9635], ["O", 0.1958, 0.0589, 0.9054], ["O", 0.3214, 0.3535, 0.8178], ["O", 0.5941, 0.6673, 0.673], ["O", 0.8456, 0.8738, 0.916], ["Si", 0.7647, 0.0191, 0.8522], ["Si", 0.0409, 0.2336, 0.8838], ["O", 0.0383, 0.4521, 0.7748], ["O", 0.2809, 0.2437, 0.7677], ["O", 0.0419, 0.2083, 0.9164], ["O", 0.0314, 0.3715, 0.875], ["Nb", 0.8738, 0.1039, 0.6481], ["Nb", 0.6624, 0.5472, 0.6953], ["O", 0.5633, 0.8706, 0.7056], ["Si", 0.1926, 0.1009, 0.7018], ["O", 0.7341, 0.4775, 0.6659], ["Si", 0.3423, 0.1458, 0.755], ["O", 0.3558, 0.1729, 0.9636], ["O", 0.8156, 0.9859, 0.7313], ["Si", 0.9313, 0.4555, 0.797], ["Si", 0.1766, 0.2457, 0.8327], ["Nb", 0.1625, 0.6709, 0.6477], ["O", 0.1741, 0.4952, 0.666], ["O", 0.2375, 0.2121, 0.6764], ["O", 0.8501, 0.331, 0.8207], ["Nb", 0.0492, 0.3845, 0.7021], ["O", 0.4662, 0.0488, 0.6764], ["O", 0.526, 0.0772, 0.6206], ["O", 0.5083, 0.2312, 0.7603], ["O", 0.36, 0.8969, 0.7288], ["O", 0.881, 0.1756, 0.9609], ["O", 0.9832, 0.6604, 0.6607], ["Si", 0.2292, 0.4491, 0.6387], ["O", 0.4475, 0.1676, 0.8598], ["O", 0.2959, 0.4974, 0.7745], ["O", 0.6349, 0.4076, 0.8268], ["O", 0.6449, 0.8407, 0.962], ["Nb", 0.6046, 0.2013, 0.6499], ["O", 0.6788, 0.8641, 0.8672], ["O", 0.2855, 0.8768, 0.8869], ["O", 0.187, 0.5249, 0.7278], ["O", 0.8408, 0.606, 0.7135], ["O", 0.9369, 0.443, 0.6952], ["Nb", 0.6686, 0.8113, 0.9052], ["Nb", 0.6254, 0.2381, 0.8426], ["O", 0.5421, 0.8708, 0.9179], ["Si", 0.1927, 0.5495, 0.7614], ["O", 0.5839, 0.7482, 0.6193], ["O", 0.9532, 0.0227, 0.6251], ["Nb", 0.0047, 0.7554, 0.6984], ["Si", 0.9632, 0.1153, 0.7411], ["O", 0.8109, 0.6394, 0.621], ["O", 0.2066, 0.7541, 0.6837], ["O", 0.9643, 0.2558, 0.7324], ["O", 0.4533, 0.359, 0.9234], ["Si", 0.3393, 0.2648, 0.6494], ["O", 0.113, 0.3198, 0.6212], ["Si", 0.451, 0.4985, 0.9326], ["O", 0.8177, 0.1689, 0.6186], ["Si", 0.0225, 0.1833, 0.9499], ["O", 0.2783, 0.1647, 0.6225], ["Nb", 0.9533, 0.4622, 0.8546], ["Nb", 0.7217, 0.8406, 0.7063], ["O", 0.8594, 0.7184, 0.9613], ["Si", 0.3515, 0.3937, 0.7844], ["Si", 0.8398, 0.5327, 0.639], ["O", 0.1435, 0.8659, 0.9624], ["O", 0.3607, 0.4232, 0.642], ["O", 0.3071, 0.5048, 0.9278], ["O", 0.5313, 0.4022, 0.7106], ["O", 0.489, 0.1508, 0.9202], ["O", 0.1791, 0.2558, 0.8664], ["O", 0.9682, 0.0935, 0.7741], ["O", 0.2383, 0.7132, 0.7679], ["O", 0.2658, 0.9851, 0.7679], ["O", 0.7415, 0.1859, 0.6668], ["Si", 0.2327, 0.5846, 0.9423], ["O", 0.7239, 0.3662, 0.6222], ["O", 0.0651, 0.6385, 0.8708], ["Si", 0.2361, 0.8422, 0.7517], ["O", 0.5198, 0.4647, 0.781], ["O", 0.0303, 0.7667, 0.9105], ["O", 0.9032, 0.1011, 0.8711], ["O", 0.6559, 0.683, 0.7257], ["O", 0.5793, 0.1834, 0.8061], ["O", 0.4887, 0.2846, 0.6564], ["Si", 0.5182, 0.8631, 0.9517], ["Si", 0.574, 0.7728, 0.6521], ["O", 0.8077, 0.4589, 0.7783], ["O", 0.9852, 0.5286, 0.624], ["O", 0.4298, 0.7784, 0.6583], ["O", 0.0099, 0.0287, 0.9598], ["O", 0.1039, 0.5144, 0.9634], ["O", 0.1332, 0.9485, 0.6884], ["O", 0.2632, 0.593, 0.6207], ["O", 0.0902, 0.7812, 0.7342], ["O", 0.0146, 0.5769, 0.8199], ["O", 0.3214, 0.1322, 0.7217], ["Nb", 0.3494, 0.0682, 0.8934], ["O", 0.8721, 0.8233, 0.6902], ["Si", 0.1453, 0.7354, 0.897], ["Si", 0.489, 0.2599, 0.9441], ["Si", 0.9711, 0.1042, 0.8073], ["O", 0.5054, 0.9895, 0.9636], ["O", 0.3644, 0.7153, 0.9609], ["O", 0.1637, 0.2989, 0.9642], ["O", 0.052, 0.2685, 0.8184], ["Nb", 0.6176, 0.3656, 0.7884], ["O", 0.5637, 0.6203, 0.9103], ["Nb", 0.4132, 0.8836, 0.6926], ["O", 0.7761, 0.3862, 0.8683], ["O", 0.7173, 0.9233, 0.6614], ["O", 0.2098, 0.8103, 0.6222], ["O", 0.637, 0.3394, 0.96]]}, "structure_after_r2scan": {"lattice_angstrom": [[9.567, 5.524, 0.0], [-9.567, 5.524, 0.0], [0.0, 0.0, 47.936]], "sites_fractional": [["Ga", 0.9952, 0.4968, 0.5848], ["Ga", 0.1699, 0.8305, 0.5858], ["Ga", 0.9945, 0.9999, 0.5882], ["Ga", 0.1554, 0.3243, 0.584], ["Ga", 0.3276, 0.6595, 0.5859], ["Ga", 0.3248, 0.1633, 0.5865], ["Ga", 0.5021, 0.5009, 0.5803], ["Ga", 0.6585, 0.8261, 0.5855], ["Ga", 0.5003, 0.0071, 0.5865], ["Ga", 0.673, 0.3341, 0.5847], ["Ga", 0.8318, 0.6632, 0.5855], ["Ga", 0.8285, 0.1629, 0.5818], ["N", 0.1642, 0.6617, 0.5715], ["N", 0.3312, 0.0007, 0.5726], ["N", 0.1588, 0.1615, 0.5715], ["N", 0.3309, 0.4943, 0.5722], ["N", 0.4924, 0.8327, 0.5736], ["N", 0.4991, 0.3305, 0.5736], ["N", 0.6677, 0.6658, 0.5707], ["N", 0.8261, 0.9912, 0.5718], ["N", 0.6637, 0.1664, 0.5702], ["N", 0.8337, 0.5007, 0.5703], ["N", 0.0013, 0.8344, 0.5745], ["N", 0.9949, 0.3326, 0.5705], ["Ga", 0.166, 0.666, 0.5312], ["Ga", 0.3333, 0.9999, 0.5318], ["Ga", 0.165, 0.1652, 0.5313], ["Ga", 0.332, 0.4994, 0.5307], ["Ga", 0.4988, 0.834, 0.532], ["Ga", 0.4999, 0.3314, 0.5313], ["Ga", 0.6685, 0.6679, 0.5303], ["Ga", 0.833, 0.9982, 0.5313], ["Ga", 0.6658, 0.1664, 0.5304], ["Ga", 0.8339, 0.5003, 0.5306], ["Ga", 0.0007, 0.8343, 0.5325], ["Ga", 0.9993, 0.3341, 0.5304], ["N", 0.0, 0.5, 0.5178], ["N", 0.1667, 0.8333, 0.5178], ["N", 0.0, 0.0, 0.5178], ["N", 0.1667, 0.3333, 0.5178], ["N", 0.3333, 0.6667, 0.5178], ["N", 0.3333, 0.1667, 0.5178], ["N", 0.5, 0.5, 0.5178], ["N", 0.6667, 0.8333, 0.5178], ["N", 0.5, 0.0, 0.5178], ["N", 0.6667, 0.3333, 0.5178], ["N", 0.8333, 0.6667, 0.5178], ["N", 0.8333, 0.1667, 0.5178], ["Ga", 0.0, 0.5, 0.477], ["Ga", 0.1667, 0.8333, 0.477], ["Ga", 0.0, 0.0, 0.477], ["Ga", 0.1667, 0.3333, 0.477], ["Ga", 0.3333, 0.6667, 0.477], ["Ga", 0.3333, 0.1667, 0.477], ["Ga", 0.5, 0.5, 0.477], ["Ga", 0.6667, 0.8333, 0.477], ["Ga", 0.5, 0.0, 0.477], ["Ga", 0.6667, 0.3333, 0.477], ["Ga", 0.8333, 0.6667, 0.477], ["Ga", 0.8333, 0.1667, 0.477], ["N", 0.1667, 0.6667, 0.4636], ["N", 0.3333, 1.0, 0.4636], ["N", 0.1667, 0.1667, 0.4636], ["N", 0.3333, 0.5, 0.4636], ["N", 0.5, 0.8333, 0.4636], ["N", 0.5, 0.3333, 0.4636], ["N", 0.6667, 0.6667, 0.4636], ["N", 0.8333, 1.0, 0.4636], ["N", 0.6667, 0.1667, 0.4636], ["N", 0.8333, 0.5, 0.4636], ["N", 0.0, 0.8333, 0.4636], ["N", 1.0, 0.3333, 0.4636], ["Ga", 0.1667, 0.6667, 0.4228], ["Ga", 0.3333, 1.0, 0.4228], ["Ga", 0.1667, 0.1667, 0.4228], ["Ga", 0.3333, 0.5, 0.4228], ["Ga", 0.5, 0.8333, 0.4228], ["Ga", 0.5, 0.3333, 0.4228], ["Ga", 0.6667, 0.6667, 0.4228], ["Ga", 0.8333, 1.0, 0.4228], ["Ga", 0.6667, 0.1667, 0.4228], ["Ga", 0.8333, 0.5, 0.4228], ["Ga", 0.0, 0.8333, 0.4228], ["Ga", 1.0, 0.3333, 0.4228], ["N", 0.0, 0.5, 0.4094], ["N", 0.1667, 0.8333, 0.4094], ["N", 0.0, 0.0, 0.4094], ["N", 0.1667, 0.3333, 0.4094], ["N", 0.3333, 0.6667, 0.4094], ["N", 0.3333, 0.1667, 0.4094], ["N", 0.5, 0.5, 0.4094], ["N", 0.6667, 0.8333, 0.4094], ["N", 0.5, 0.0, 0.4094], ["N", 0.6667, 0.3333, 0.4094], ["N", 0.8333, 0.6667, 0.4094], ["N", 0.8333, 0.1667, 0.4094], ["Ga", 0.0, 0.5, 0.3686], ["Ga", 0.1667, 0.8333, 0.3686], ["Ga", 0.0, 0.0, 0.3686], ["Ga", 0.1667, 0.3333, 0.3686], ["Ga", 0.3333, 0.6667, 0.3686], ["Ga", 0.3333, 0.1667, 0.3686], ["Ga", 0.5, 0.5, 0.3686], ["Ga", 0.6667, 0.8333, 0.3686], ["Ga", 0.5, 0.0, 0.3686], ["Ga", 0.6667, 0.3333, 0.3686], ["Ga", 0.8333, 0.6667, 0.3686], ["Ga", 0.8333, 0.1667, 0.3686], ["N", 0.1667, 0.6667, 0.3552], ["N", 0.3333, 1.0, 0.3552], ["N", 0.1667, 0.1667, 0.3552], ["N", 0.3333, 0.5, 0.3552], ["N", 0.5, 0.8333, 0.3552], ["N", 0.5, 0.3333, 0.3552], ["N", 0.6667, 0.6667, 0.3552], ["N", 0.8333, 1.0, 0.3552], ["N", 0.6667, 0.1667, 0.3552], ["N", 0.8333, 0.5, 0.3552], ["N", 0.0, 0.8333, 0.3552], ["N", 1.0, 0.3333, 0.3552], ["H", 0.3333, 1.0, 0.334], ["H", 0.1667, 0.1667, 0.334], ["H", 0.3333, 0.5, 0.334], ["H", 0.5, 0.8333, 0.334], ["H", 0.6667, 0.6667, 0.334], ["H", 0.6667, 0.1667, 0.334], ["H", 0.8333, 0.5, 0.334], ["H", 0.0, 0.8333, 0.334], ["H", 1.0, 0.3333, 0.334], ["Ga", 0.016, 0.5029, 0.998], ["Ga", 0.1699, 0.8416, 0.0003], ["Ga", 0.0038, 0.0044, 0.0013], ["Ga", 0.1682, 0.3328, 0.0011], ["Ga", 0.3376, 0.6728, 0.002], ["Ga", 0.3364, 0.1699, 0.0017], ["Ga", 0.5023, 0.503, 0.0006], ["Ga", 0.6702, 0.8339, 0.0009], ["Ga", 0.5034, 0.0035, 0.0013], ["Ga", 0.6651, 0.3343, 0.9974], ["Ga", 0.8374, 0.6709, 0.9996], ["Ga", 0.8384, 0.1689, 0.9987], ["N", 0.1712, 0.6748, 0.0131], ["N", 0.3371, 0.0022, 0.0142], ["N", 0.1696, 0.1668, 0.0149], ["N", 0.3339, 0.5034, 0.0132], ["N", 0.5038, 0.8356, 0.0147], ["N", 0.5045, 0.3386, 0.0141], ["N", 0.671, 0.6681, 0.0136], ["N", 0.8356, 0.0015, 0.0135], ["N", 0.6726, 0.1718, 0.0122], ["N", 0.841, 0.5015, 0.0096], ["N", 0.002, 0.8372, 0.014], ["N", 0.0022, 0.3352, 0.0139], ["Ga", 0.1667, 0.6677, 0.054], ["Ga", 0.3336, 0.9999, 0.0544], ["Ga", 0.167, 0.1664, 0.0548], ["Ga", 0.3333, 0.5, 0.0541], ["Ga", 0.5006, 0.8338, 0.0547], ["Ga", 0.5011, 0.3342, 0.0542], ["Ga", 0.6675, 0.667, 0.0541], ["Ga", 0.8336, 0.0006, 0.054], ["Ga", 0.6682, 0.1681, 0.0533], ["Ga", 0.8344, 0.4996, 0.0525], ["Ga", 0.0001, 0.834, 0.0543], ["Ga", 0.9998, 0.3334, 0.054], ["N", 0.0, 0.5, 0.0675], ["N", 0.1667, 0.8333, 0.0675], ["N", 0.0, 0.0, 0.0675], ["N", 0.1667, 0.3333, 0.0675], ["N", 0.3333, 0.6667, 0.0675], ["N", 0.3333, 0.1667, 0.0675], ["N", 0.5, 0.5, 0.0675], ["N", 0.6667, 0.8333, 0.0675], ["N", 0.5, 0.0, 0.0675], ["N", 0.6667, 0.3333, 0.0675], ["N", 0.8333, 0.6667, 0.0675], ["N", 0.8333, 0.1667, 0.0675], ["Ga", 0.0, 0.5, 0.1084], ["Ga", 0.1667, 0.8333, 0.1084], ["Ga", 0.0, 0.0, 0.1084], ["Ga", 0.1667, 0.3333, 0.1084], ["Ga", 0.3333, 0.6667, 0.1084], ["Ga", 0.3333, 0.1667, 0.1084], ["Ga", 0.5, 0.5, 0.1084], ["Ga", 0.6667, 0.8333, 0.1084], ["Ga", 0.5, 0.0, 0.1084], ["Ga", 0.6667, 0.3333, 0.1084], ["Ga", 0.8333, 0.6667, 0.1084], ["Ga", 0.8333, 0.1667, 0.1084], ["N", 0.1667, 0.6667, 0.1217], ["N", 0.3333, 1.0, 0.1217], ["N", 0.1667, 0.1667, 0.1217], ["N", 0.3333, 0.5, 0.1217], ["N", 0.5, 0.8333, 0.1217], ["N", 0.5, 0.3333, 0.1217], ["N", 0.6667, 0.6667, 0.1217], ["N", 0.8333, 1.0, 0.1217], ["N", 0.6667, 0.1667, 0.1217], ["N", 0.8333, 0.5, 0.1217], ["N", 0.0, 0.8333, 0.1217], ["N", 1.0, 0.3333, 0.1217], ["Ga", 0.1667, 0.6667, 0.1625], ["Ga", 0.3333, 1.0, 0.1625], ["Ga", 0.1667, 0.1667, 0.1625], ["Ga", 0.3333, 0.5, 0.1625], ["Ga", 0.5, 0.8333, 0.1625], ["Ga", 0.5, 0.3333, 0.1625], ["Ga", 0.6667, 0.6667, 0.1625], ["Ga", 0.8333, 1.0, 0.1625], ["Ga", 0.6667, 0.1667, 0.1625], ["Ga", 0.8333, 0.5, 0.1625], ["Ga", 0.0, 0.8333, 0.1625], ["Ga", 1.0, 0.3333, 0.1625], ["N", 0.0, 0.5, 0.1759], ["N", 0.1667, 0.8333, 0.1759], ["N", 0.0, 0.0, 0.1759], ["N", 0.1667, 0.3333, 0.1759], ["N", 0.3333, 0.6667, 0.1759], ["N", 0.3333, 0.1667, 0.1759], ["N", 0.5, 0.5, 0.1759], ["N", 0.6667, 0.8333, 0.1759], ["N", 0.5, 0.0, 0.1759], ["N", 0.6667, 0.3333, 0.1759], ["N", 0.8333, 0.6667, 0.1759], ["N", 0.8333, 0.1667, 0.1759], ["Ga", 0.0, 0.5, 0.2167], ["Ga", 0.1667, 0.8333, 0.2167], ["Ga", 0.0, 0.0, 0.2167], ["Ga", 0.1667, 0.3333, 0.2167], ["Ga", 0.3333, 0.6667, 0.2167], ["Ga", 0.3333, 0.1667, 0.2167], ["Ga", 0.5, 0.5, 0.2167], ["Ga", 0.6667, 0.8333, 0.2167], ["Ga", 0.5, 0.0, 0.2167], ["Ga", 0.6667, 0.3333, 0.2167], ["Ga", 0.8333, 0.6667, 0.2167], ["Ga", 0.8333, 0.1667, 0.2167], ["N", 0.1667, 0.6667, 0.2301], ["N", 0.3333, 1.0, 0.2301], ["N", 0.1667, 0.1667, 0.2301], ["N", 0.3333, 0.5, 0.2301], ["N", 0.5, 0.8333, 0.2301], ["N", 0.5, 0.3333, 0.2301], ["N", 0.6667, 0.6667, 0.2301], ["N", 0.8333, 1.0, 0.2301], ["N", 0.6667, 0.1667, 0.2301], ["N", 0.8333, 0.5, 0.2301], ["N", 0.0, 0.8333, 0.2301], ["N", 1.0, 0.3333, 0.2301], ["H", 0.3333, 1.0, 0.2514], ["H", 0.1667, 0.1667, 0.2514], ["H", 0.3333, 0.5, 0.2514], ["H", 0.5, 0.8333, 0.2514], ["H", 0.6667, 0.6667, 0.2514], ["H", 0.6667, 0.1667, 0.2514], ["H", 0.8333, 0.5, 0.2514], ["H", 0.0, 0.8333, 0.2514], ["H", 1.0, 0.3333, 0.2514], ["O", 0.1948, 0.6437, 0.9163], ["Nb", 0.001, 0.8508, 0.9405], ["O", 0.0794, 0.0509, 0.8209], ["O", 0.0964, 0.1269, 0.7242], ["O", 0.0035, 0.2151, 0.6748], ["O", 0.8098, 0.9994, 0.8205], ["O", 0.6528, 0.0647, 0.8544], ["O", 0.5061, 0.5247, 0.9634], ["O", 0.1675, 0.0245, 0.9107], ["O", 0.3207, 0.3118, 0.8204], ["O", 0.5875, 0.6495, 0.673], ["O", 0.8408, 0.8644, 0.9162], ["Si", 0.7549, 0.9999, 0.8521], ["Si", 0.0337, 0.2112, 0.884], ["O", 0.0399, 0.4116, 0.7759], ["O", 0.2798, 0.1907, 0.7722], ["O", 0.0351, 0.1923, 0.9169], ["O", 0.0392, 0.3562, 0.8749], ["Nb", 0.8786, 0.0933, 0.6483], ["Nb", 0.653, 0.5187, 0.6956], ["O", 0.5791, 0.8692, 0.7066], ["Si", 0.1789, 0.0675, 0.7055], ["O", 0.7386, 0.4488, 0.6671], ["Si", 0.3391, 0.0967, 0.7571], ["O", 0.346, 0.1642, 0.9646], ["O", 0.8356, 0.9475, 0.7319], ["Si", 0.9302, 0.4181, 0.7972], ["Si", 0.1703, 0.211, 0.834], ["Nb", 0.1603, 0.6631, 0.6482], ["O", 0.1642, 0.4857, 0.6669], ["O", 0.2272, 0.155, 0.6767], ["O", 0.8474, 0.2975, 0.8214], ["Nb", 0.0405, 0.3679, 0.7033], ["O", 0.4799, 0.0493, 0.6797], ["O", 0.5283, 0.0734, 0.6226], ["O", 0.5069, 0.1837, 0.7607], ["O", 0.3565, 0.8559, 0.729], ["O", 0.878, 0.1692, 0.9615], ["O", 0.9811, 0.6438, 0.6616], ["Si", 0.2221, 0.4368, 0.6405], ["O", 0.4305, 0.152, 0.8623], ["O", 0.294, 0.448, 0.7768], ["O", 0.641, 0.3795, 0.8269], ["O", 0.6432, 0.8337, 0.9631], ["Nb", 0.611, 0.1996, 0.6518], ["O", 0.6745, 0.8422, 0.8659], ["O", 0.2637, 0.8603, 0.8866], ["O", 0.1881, 0.4677, 0.7295], ["O", 0.8145, 0.5639, 0.7189], ["O", 0.9744, 0.4815, 0.7014], ["Nb", 0.6655, 0.7962, 0.9041], ["Nb", 0.6082, 0.2108, 0.8457], ["O", 0.5436, 0.8596, 0.9178], ["Si", 0.1957, 0.503, 0.763], ["O", 0.5939, 0.7421, 0.6195], ["O", 0.9607, 0.0161, 0.6255], ["Nb", 0.9848, 0.7004, 0.7027], ["Si", 0.9574, 0.1013, 0.7405], ["O", 0.8084, 0.6271, 0.6224], ["O", 0.2162, 0.7522, 0.6826], ["O", 0.9275, 0.2231, 0.7295], ["O", 0.4435, 0.3425, 0.9234], ["Si", 0.3309, 0.2409, 0.6514], ["O", 0.1092, 0.3139, 0.6211], ["Si", 0.4487, 0.4864, 0.9326], ["O", 0.811, 0.1492, 0.6192], ["Si", 0.0178, 0.1734, 0.9504], ["O", 0.2788, 0.155, 0.6227], ["Nb", 0.9469, 0.4328, 0.8544], ["Nb", 0.7159, 0.8074, 0.7072], ["O", 0.86, 0.7186, 0.962], ["Si", 0.3506, 0.3452, 0.7868], ["Si", 0.8391, 0.5179, 0.6391], ["O", 0.1422, 0.8586, 0.9625], ["O", 0.3398, 0.3961, 0.648], ["O", 0.3065, 0.496, 0.9285], ["O", 0.5196, 0.3771, 0.7113], ["O", 0.4644, 0.1243, 0.921], ["O", 0.1671, 0.2137, 0.8679], ["O", 0.9637, 0.0981, 0.7741], ["O", 0.2472, 0.6684, 0.7681], ["O", 0.2641, 0.9348, 0.7693], ["O", 0.7532, 0.1888, 0.668], ["Si", 0.2323, 0.5775, 0.9422], ["O", 0.7235, 0.3565, 0.6219], ["O", 0.046, 0.6108, 0.8711], ["Si", 0.2349, 0.7937, 0.7523], ["O", 0.5178, 0.4176, 0.7823], ["O", 0.0148, 0.7393, 0.912], ["O", 0.8892, 0.0845, 0.8721], ["O", 0.6309, 0.65, 0.7265], ["O", 0.5609, 0.1454, 0.8091], ["O", 0.4877, 0.2781, 0.6576], ["Si", 0.5194, 0.8563, 0.9514], ["Si", 0.5849, 0.7649, 0.6523], ["O", 0.8069, 0.4157, 0.7777], ["O", 0.9842, 0.5176, 0.6239], ["O", 0.4475, 0.7809, 0.6588], ["O", 0.0063, 0.021, 0.9608], ["O", 0.1063, 0.5114, 0.964], ["O", 0.0896, 0.9027, 0.6989], ["O", 0.2689, 0.5857, 0.6225], ["O", 0.0826, 0.7219, 0.7371], ["O", 0.0116, 0.544, 0.8194], ["O", 0.3089, 0.0899, 0.7242], ["Nb", 0.323, 0.0476, 0.8948], ["O", 0.8421, 0.7553, 0.6903], ["Si", 0.1285, 0.7121, 0.8966], ["Si", 0.477, 0.2427, 0.9443], ["Si", 0.9649, 0.091, 0.8074], ["O", 0.5063, 0.9826, 0.9636], ["O", 0.3644, 0.7095, 0.9606], ["O", 0.1584, 0.292, 0.9644], ["O", 0.056, 0.2508, 0.8208], ["Nb", 0.6173, 0.3199, 0.7886], ["O", 0.5625, 0.6057, 0.9104], ["Nb", 0.4262, 0.8766, 0.6926], ["O", 0.7703, 0.3487, 0.8697], ["O", 0.7307, 0.9117, 0.6625], ["O", 0.2104, 0.8035, 0.6225], ["O", 0.626, 0.319, 0.9599]]}, "definitions": "The barrier for holes is the channel's valence edge less the insulator's, and that for electrons is the insulator's conduction edge less the channel's. By our own rule, the glass's valence edge passes over one filled level for every 20 anions, which in oxides usually puts it 0.2 to 0.7 eV under the highest, and with nitrogen can put it further. Its conduction edge passes over up to as many empty levels that are spread over fewer than ten atoms.", "run_times": ["r²SCAN and HSE06 on the channel's crystal (4 atoms): 11 s on 16 vCPUs (Intel Xeon).", "melt, quench and vibrations of the glass with PET-MAD, 6 runs (112 atoms): 2,250 to 2,415 s each on 4 vCPUs (AMD EPYC).", "r²SCAN relaxation of the glass in the DFT code, 6 runs (112 atoms): 151 to 645 s each on 16 vCPUs (AMD EPYC, Intel Xeon).", "levels of the glass in the DFT code, once with HSE06 and twice with dielectric-dependent PBE0, 6 runs (112 atoms): 336 to 1,456 s each on 16 vCPUs (AMD EPYC, Intel Xeon).", "melt and quench of the insulator on the channel with PET-MAD, 10 runs (289 atoms): 721 to 1,954 s each on 16 vCPUs (AMD EPYC, Intel Xeon).", "r²SCAN relaxation of the stack in the DFT code, 10 runs (379 atoms): 291 to 763 s each on 16 vCPUs (AMD EPYC, Intel Xeon)."]}